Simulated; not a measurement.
{"formula": "LaRh2O5", "space_group": "Pnma", "property": "electric field gradients and quadrupole couplings", "method": {"name": "r²SCAN", "program": "dft", "known_error": "In our tests on 74 crystals, none a known magnet or with a U, 83 quadrupole couplings lay typically 10% from the measured ones, but small ones can be far off, and in four salts with nearly degenerate d orbitals Fe's Mössbauer splittings were mostly 1.6 to 3 times too large."}, "notes": ["The gradients are for atoms at rest. Vzz is the tensor's principal value of largest size. A coupling is the size of eQVzz/h, for the isotope's tabulated quadrupole moment Q (Stone, IAEA, INDC(NDS)-0833, 2021). A site's number counts its element's sites in the structure's order.", "The gradients are those of the magnetic state, whose order, uneven filling of the orbitals or slight distortion can give a site a gradient or an asymmetry that the structure's symmetry forbids. Where it makes a site's atoms differ, the largest is given. An NQR line leaves out the hyperfine field of that order, which would split it.", "The remaining notes are on the crystal's structure and ground state.", "Without a U, r²SCAN can turn an insulating oxide or halide with moments into a metal.", "r²SCAN can give a metal moments that are too large, or that the real one lacks, and can choose the wrong order."], "caution": "Some of these results are doubtful; see the notes after them.", "structure": {"cell": {"a": 7.276, "b": 10.053, "c": 5.139}, "sites": [["La", "4c", 0.2378, 0.25, 0.1787], ["Rh", "8d", 0.0791, 0.5586, 0.252], ["O", "4c", 0.3893, 0.25, 0.6051], ["O", "8d", 0.0221, 0.1168, 0.409], ["O", "8d", 0.1677, 0.0455, 0.9232]], "relaxed_in": "r²SCAN", "starting_structure": "a guess, made by putting other elements into another crystal's structure, and relaxing or resizing it with learned potentials"}, "values": {"sites": {"La": {"Vzz_1e21_V_per_m2": 8.19, "asymmetry": 0.7, "Vzz_axis": "towards a neighbouring O", "isotope": "139La", "quadrupole_coupling_size_MHz": 40.8, "highest_NQR_line_MHz": 8.29}, "Rh": {"Vzz_1e21_V_per_m2": -4.23, "asymmetry": 0.72}, "O1": {"Vzz_1e21_V_per_m2": 8.44, "asymmetry": 0.07, "isotope": "17O", "quadrupole_coupling_size_MHz": 5.22, "highest_NQR_line_MHz": 1.56}, "O2": {"Vzz_1e21_V_per_m2": -9.66, "asymmetry": 0.58, "isotope": "17O", "quadrupole_coupling_size_MHz": 5.98, "highest_NQR_line_MHz": 1.69}, "O3": {"Vzz_1e21_V_per_m2": -9.6, "asymmetry": 0.46, "isotope": "17O", "quadrupole_coupling_size_MHz": 5.94, "highest_NQR_line_MHz": 1.72}}}, "ground_state": {"method": "r²SCAN", "program": "dft", "energy_above_hull_meV_per_atom": 4, "magnetic_order": "ferromagnetic"}, "notes_on_the_results": {"notes": ["At Rh, O1, O2 and O3, a coarser mesh of k-points may change the gradient by up to a quarter, or by 0.04 × 10²¹ V/m² where it is small."]}, "run_times": {"this_property": ["r²SCAN single point with electric field gradients, 2 runs (32 atoms, spin-polarised): 80 s (280 k-points) and 80 s (140 k-points) on 16 vCPUs (Intel Xeon)."]}}